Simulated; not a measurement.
{"formula": "Zr2Ga", "space_group": "I4/mcm", "property": "relaxed structure and ground state", "method": {"name": "vdW-DF2", "program": "VASP 6.6.1", "in_general": "The crystal is relaxed with density functional theory in VASP, a plane-wave PAW code, using vdW-DF2, a nonlocal van der Waals functional, with spin. DFT starts from a learned potential's guess (PET-MAD or PET-OMat) where that lies near the starting structure, and from the starting structure too where the guess goes far. A few collinear magnetic orders are tried wherever a moment survives, and the relaxation keeps the starting symmetry unless such an order lowers it. All this is at 0 K, for perfectly ordered crystals, without zero-point energy, spin–orbit coupling or a Hubbard U. VASP gives the energies, forces and stresses, and our own optimiser moves the atoms and the cell, with the stress corrected for the finite cutoff."}, "values": {"volume_Å3_per_atom": 21.66, "density_g_per_cm3": 6.45, "formation_energy_eV_per_atom": -0.33, "band_gap_eV": 0.0, "magnetic_order": "none"}, "structure": {"cell": {"a": 6.824, "c": 5.58}, "sites": [["Zr", "8h", 0.1538, 0.6538, 0], ["Ga", "4a", 0, 0, 0.25]], "relaxed_in": "vdW-DF2", "starting_structure": "a measured one from the Crystallography Open Database", "before_relaxation": {"space_group": "I4/mcm", "cell": {"a": 6.708, "c": 5.437}, "sites": [["Zr", "8h", 0.1543, 0.6543, 0], ["Ga", "4a", 0, 0, 0.25]]}}, "measured": ["Measured at an unlisted temperature: a = 6.708 Å and c = 5.437 Å (Havinga et al., Journal of the Less-Common Metals 27, 169, 1972; COD 1524521). The relaxed volume is 6.2% larger. In the measured cell, the relaxed fractional coordinates put every atom within 0.01 Å of its measured place."], "notes_on_the_results": {"notes": ["Relaxed Zr₂Ga: space group I4/mcm, 6 atoms in the primitive cell, 21.66 Å³ per atom, 6.45 g/cm³", "Neighbours: Zr has 4 Ga at 2.94 Å and 11 Zr (1 at 2.97 and 10 at 3.35 to 3.66 Å). Ga has 2 Ga at 2.79 Å and 8 Zr at 2.94 Å.", "Formation energy: −0.330 eV per atom, from hcp Zr (space group P6_3/mmc) and α-Ga (space group Cmce).", "Magnetism: no moments. No lower state came from starting with parallel or opposed spins.", "Band gap (vdW-DF2): none, so it is a metal. The density of states at the Fermi level, averaged over about 0.1 eV, is 1.08 per eV per atom."]}, "run_times": {"this_calculation": ["VASP, vdW-DF2 single point, 9 runs: from 26 s (6 atoms, 32 k-points, spin-polarised, light settings) to 3.3 min (12 atoms, 96 k-points, spin-polarised, light settings) on 16 vCPUs, summing to 14 min.", "The learned potential PET-OMat, finite-difference Hessian to precondition DFT's relaxation, 2 runs (6 atoms): 9 to 11 s each on 4 vCPUs (AMD EPYC).", "VASP, vdW-DF2 relaxation, 2 runs (6 atoms): 2.4 min (7×7×7 k-mesh, 3 steps) and 2.7 min (192 k-points, 5 steps) on 16 vCPUs (Intel Xeon).", "VASP, vdW-DF2 single point with band energies (6 atoms, 7×7×7 k-mesh, bands at 94 k-points): 84 s on 16 vCPUs (AMD EPYC).", "Together these used 5.4 vCPU-hours."]}}